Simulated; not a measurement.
{"formula": "La8ZnBi5", "space_group": "I-4", "property": "orbital make-up of the electronic states", "method": {"name": "r²SCAN+rVV10, with Löwdin's projections of the states", "program": "our DFT code", "known_error": "In our tests on 61 crystals, our DFT code and VASP agreed within 0.05 eV on a centre and 1 point on a share nine times in ten, but another choice of orbitals often changes a share by 10 to 60% of itself, and typically moves a centre by 0.1 eV, or by 0.3 for an early metal's d and 0.7 for a metal's p."}, "notes": ["Our DFT code projects the states on free atoms' orbitals, made orthogonal by Löwdin's method, and our own script averages over energy, so counts and shares are approximate.", "A shell's centre is the mean energy of the middle 80% of its filled states, over all its element's atoms, and its marks are the means around their 10% and 90% points. Its count includes its share of the bonds, so a formally empty shell has one too.", "In our tests against measurement (in arXiv:1505.05245 and arXiv:2007.11150), r²SCAN put the d states of Zn and Cd 1.6 to 3.2 eV too high.", "Energies are from the Fermi level, and states are counted down to −12 eV, or −17 for La 5d, Zn 3d, Bi 6s and Bi 6p. A shell may have gaps between its marks, so its centre is a mean and needn't be a level. Weight in a distant band can pull a mark far out, and the centre too.", "Densities of states are of both spins, and are converged to about 5%, except beside narrow peaks and in dips. Those at the Fermi level are averaged over about 0.1 eV, so beside a steep edge they take in its tail.", "The rest of the states lies in shells that aren't named, such as most elements' outer s, or in no orbital, as between the atoms. Most metals' empty p shells aren't projected on, so their neighbours' counts and shares take in part of that weight.", "The d shell of La is wide enough to take in part of the neighbours' states, so its weight in the filled states and at the Fermi level can be too high.", "The f shell of La is empty in the free atom, so its count is mixed in from other states, and its weight in the filled states and at the Fermi level depends much on the projection.", "These states are calculated without spin–orbit coupling, which would split Bi 6p."], "caution": "The crystal's structure or ground state is in some doubt; see the notes after the results.", "structure": {"cell": {"a": 9.707, "c": 9.904}, "sites": [["La", "8g", 0.0719, 0.3074, 0.9484], ["La", "8g", 0.0728, 0.1782, 0.299], ["Zn", "2a", 0, 0, 0], ["Bi", "2c", 0, 0.5, 0.25], ["Bi", "8g", 0.1189, 0.2515, 0.6225]], "relaxed_in": "r²SCAN+rVV10", "starting_structure": "a calculated one from the Alexandria database"}, "values": {"filled_shells": {"La 5d": {"electrons_per_atom": 2.2, "centre_eV": -1.81, "lower_mark_eV": null, "upper_mark_eV": -0.2}, "La 4f": {"electrons_per_atom": 0.1, "centre_eV": -1.53, "lower_mark_eV": -3.8, "upper_mark_eV": -0.2}, "Zn 3d": {"electrons_per_atom": 9.9, "centre_eV": -6.88, "lower_mark_eV": -6.9, "upper_mark_eV": -6.8}, "Bi 6s": {"electrons_per_atom": 1.6, "centre_eV": -10.92, "lower_mark_eV": -11.1, "upper_mark_eV": -10.7}, "Bi 6p": {"electrons_per_atom": 3.6, "centre_eV": -2.51, "lower_mark_eV": -3.5, "upper_mark_eV": -1.6}}, "states_at_the_fermi_level_per_eV_per_atom": 0.98, "mean_states_per_eV_per_atom_in_ranges_from_the_fermi_level": {"−1.5 to 0 eV": 0.44, "−0.3 to 0 eV": 0.78, "0 to 0.3 eV": 1.13, "0 to 1.5 eV": 1.45}, "shares_at_the_fermi_level_percent": {"La 5d": 80, "La 4f": 7, "Bi 6p": 5, "the rest": 8}, "states_at_the_fermi_level_per_eV_per_atom_of_its_element": {"La 5d": 1.36, "La 4f": 0.12, "Zn 3d": 0.026, "Bi 6s": 0.012, "Bi 6p": 0.13}}, "ground_state": {"method": "r²SCAN+rVV10", "program": "our DFT code", "energy_above_hull_meV_per_atom": 47, "magnetic_order": "ferromagnetic", "kind_of_order_is_decided_in_this_method": false}, "notes_on_the_results": {"notes": ["Part of La 5d lies far down, among the s bands, which pull its lower mark down to −5.7 eV, so that isn't given as a value.", "Within 1.5 eV of the Fermi level the density of states, per eV and atom and averaged over about 0.1 eV, is highest (4.68) at the upper end of that range. Unaveraged, it is under 0.002, as in a gap or a very light band, from about −1.33 to −1.03 eV.", "The remaining notes are on the crystal's structure and ground state.", "The magnetic order is undecided, since the lowest states are too close to rank with confidence. DFT often gives a metal weak moments that the real one lacks, so this one's may not be real."]}, "run_times": {"this_property": ["Our DFT code, r²SCAN+rVV10 single point with density of states, 2 runs (14 atoms, 10×10×10 k-mesh for the density of states, spin-polarised): 6.7 min (5×5×5 k-mesh) and 12 min (8×8×8 k-mesh) on 16 vCPUs (AMD EPYC)."]}}